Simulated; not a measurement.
{"formula": "Tl2SnGeI6", "space_group": "P4mm", "property": "orbital make-up of the electronic states", "method": {"name": "r²SCAN+rVV10, with Löwdin's projections of the states", "program": "our DFT code", "known_error": "In our tests on 61 crystals, our DFT code and VASP agreed within 0.05 eV on a centre and 1 point on a share nine times in ten, but another choice of orbitals often changes a share by 10 to 60% of itself, and typically moves a centre by 0.1 eV, or by 0.3 for an early metal's d and 0.7 for a metal's p."}, "notes": ["Our DFT code projects the states on free atoms' orbitals, made orthogonal by Löwdin's method, and our own script averages over energy, so counts and shares are approximate.", "A shell's centre is the mean energy of the middle 80% of its filled states, over all its element's atoms, and its marks are the means around their 10% and 90% points. Its count includes its share of the bonds, so a formally empty shell has one too.", "Energies are from the valence-band top, and states are counted down to −17 eV. A shell may have gaps between its marks, so its centre is a mean and needn't be a level. Weight in a distant band can pull a mark far out, and the centre too.", "The shares of the highest filled and the lowest empty state are means over any states that are degenerate with them. Those within 0.3 eV can differ, since a flatter band nearby can outweigh that state.", "The rest of the states lies in shells that aren't named, such as most elements' outer s, or in no orbital, as between the atoms.", "These states are calculated without spin–orbit coupling, which would split I 5p, Sn 5p and Tl 6p, and could mix or swap the make-up of the band edges.", "The remaining notes are on the crystal's structure and ground state.", "The ground state's two gaps alone don't show whether spin–orbit coupling has inverted the bands.", "Without spin–orbit coupling, the gap in r²SCAN+rVV10 of a halide of Tl or Pb is typically about 10% too narrow.", "With spin–orbit coupling a gap in r²SCAN+rVV10 is usually too narrow, unless the bands are inverted, so it needn't be nearer the real one than the gap without."], "caution": "Some of these results are doubtful; see the notes after them.", "structure": {"cell": {"a": 8.447, "c": 6.153}, "sites": [["Tl", "2c", 0.5, 0, 0], ["Sn", "1a", 0, 0, 0.3587], ["Ge", "1b", 0.5, 0.5, 0.3787], ["I", "1a", 0, 0, 0.8361], ["I", "1b", 0.5, 0.5, 0.8148], ["I", "4d", 0.2562, 0.2562, 0.3125]], "relaxed_in": "r²SCAN+rVV10", "starting_structure": "a calculated one from the Alexandria database"}, "values": {"filled_shells": {"Tl 6s": {"electrons_per_atom": 2.0, "centre_eV": -5.82, "lower_mark_eV": -6.3, "upper_mark_eV": -2.9}, "Tl 6p": {"electrons_per_atom": 0.8, "centre_eV": null, "lower_mark_eV": null, "upper_mark_eV": -2.3}, "Sn 5s": {"electrons_per_atom": 1.9, "centre_eV": -6.41, "lower_mark_eV": -10.1, "upper_mark_eV": -1.2}, "Sn 5p": {"electrons_per_atom": 1.8, "centre_eV": null, "lower_mark_eV": null, "upper_mark_eV": -2.0}, "Ge 4s": {"electrons_per_atom": 1.9, "centre_eV": -7.69, "lower_mark_eV": -11.7, "upper_mark_eV": -1.6}, "Ge 4p": {"electrons_per_atom": 2.0, "centre_eV": null, "lower_mark_eV": null, "upper_mark_eV": -2.1}, "I 5p": {"electrons_per_atom": 5.2, "centre_eV": -2.9, "lower_mark_eV": -5.1, "upper_mark_eV": -1.9}}, "shares_within_0.3_eV_of_the_valence_band_top_percent": {"I 5p": 53, "Sn 5s": 20, "Ge 4s": 12, "Sn 5p": 7, "Ge 4p": 5, "the rest": 4}, "shares_within_0.3_eV_of_the_conduction_band_bottom_percent": {"Sn 5p": 38, "Ge 4p": 38, "I 5p": 8, "Tl 6p": 2, "Ge 4s": 1, "the rest": 14}, "shares_of_the_highest_filled_state_percent": {"I 5p": 58, "Sn 5s": 23, "Ge 4s": 13, "Ge 4p": 2, "Sn 5p": 2, "the rest": 2}, "shares_of_the_lowest_empty_state_percent": {"Sn 5p": 41, "Ge 4p": 40, "Tl 6p": 2, "I 5p": 2, "the rest": 16}}, "ground_state": {"method": "r²SCAN+rVV10", "program": "our DFT code", "energy_above_hull_meV_per_atom": 90, "magnetic_order": "none"}, "notes_on_the_results": {"notes": ["Part of Tl 6p lies far down, among the s bands, which pull its lower mark down to −13.5 eV, and can pull its centre too, which comes out at −4.22 eV, so neither is given as a value.", "Part of Sn 5p lies far down, among the s bands, which pull its lower mark down to −13.2 eV, and can pull its centre too, which comes out at −5.05 eV, so neither is given as a value.", "Part of Ge 4p lies far down, among the s bands, which pull its lower mark down to −12.8 eV, and can pull its centre too, which comes out at −4.96 eV, so neither is given as a value.", "At the valence-band top the band is so light that few k-points lie near it, so the shares within 0.3 eV of it may be off by 10 points."]}, "run_times": {"this_property": ["Our DFT code, r²SCAN+rVV10 single point with density of states (10 atoms, 36 k-points, 441-point k-mesh for the density of states): 18 s on 16 vCPUs (AMD EPYC)."]}}